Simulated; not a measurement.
{"formula": "Hf5PdSn3", "space_group": "P6_3/mcm", "property": "plasma frequency and Fermi velocity", "method": {"name": "r²SCAN", "program": "The DFT code and BoltzTraP2 26.3.1", "known_error": "In our tests on 28 metals, its plasma frequencies missed the measured ones by 13% in the median and were mostly too high, most of all in the magnets Fe and FeSn, at 1.7 and 2.6 times the measured."}, "notes": ["BoltzTraP2 interpolated the bands from 324 irreducible k-points. The sums over the Fermi surface are at 300 K, without spin–orbit coupling. The plasma frequency is Drude's, unscreened. All electrons are taken to have one mean free path λ, which isn't calculated. Correlations that make electrons heavier are left out."], "values": {"plasma_frequency_eV": 2.87, "rms_fermi_velocity_1e5_m_per_s": 3.18, "resistivity_times_mean_free_path_1e-16_ohm_m2": 20.8, "lowest_plasma_frequency_eV": 2.03, "highest_plasma_frequency_eV": 4.04, "resistivity_times_mean_free_path_along_best_axis_1e-16_ohm_m2": 11.5, "resistivity_times_mean_free_path_along_worst_axis_1e-16_ohm_m2": 35.1}, "structure": {"cell": {"a": 8.623, "c": 5.808}, "sites": [["Hf", "4d", "1/3", "2/3", 0], ["Hf", "6g", 0.272, 0, 0.25], ["Pd", "2b", 0, 0, 0], ["Sn", "6g", 0.6143, 0, 0.25]], "relaxed_in": "r²SCAN", "starting_structure": "a calculated one from the Open Quantum Materials Database"}, "ground_state": {"method": "r²SCAN", "program": "dft", "energy_above_hull_meV_per_atom": 42, "magnetic_order": "none"}, "notes_on_the_results": {"notes": ["The plasma frequency is 2.03 eV in the ab plane and 4.04 along c, with a root mean square of 2.87. On their own k-mesh, these sums have 0.65 states per eV and atom at the Fermi level.", "The resistivity times λ is 35.1 × 10⁻¹⁶ Ω m² in the ab plane and 11.5 along c, with a harmonic mean of 20.8."]}, "run_times": {"this_property": ["r²SCAN single point with band energies, 7 runs (18 atoms, 175 k-points): from 15 s (bands at 70 k-points) to 3.0 min (bands at 320 k-points) on 16 vCPUs, summing to 9.2 min.", "BoltzTraP2, band interpolation and Boltzmann transport, 4 runs (18 atoms, 11 bands): from 3 s (35 irreducible k-points) to 5 s (324 irreducible k-points) on 4 vCPUs (Intel Xeon), summing to 15 s.", "Together these used 2.5 vCPU-hours."]}}